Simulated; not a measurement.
{"reaction": "Ge(OH)2 → Ge(OH) + OH", "what": "Loss of OH from dihydroxogermanium as a radical, in the gas", "ligands": {"OH": "hydroxo"}, "about": "Each species is calculated as one uncharged molecule in vacuum, in its lowest form found, whatever its form in a real solid, liquid or vapour. Molecules are chosen to fill series, and some have never been made.", "series": ["Loss of OH from M(OH)2 as a radical, in the gas", "Loss of X from GeX2 as a radical, in the gas", "Loss of OH from Ge(OH)ₙ as a radical, in the gas"], "method": {"program": "The DFT code, in Gaussian basis sets, with all electrons and scalar relativity (X2C).", "structures": "Shapes, conformers and spins were searched with the learned potential OrbMol-v2. The lowest few of each spin were then relaxed in PBE0-D3(BJ), which also gave the harmonic vibrations. That used x2c-TZVPPall on C and H, and the energies' basis on other atoms.", "energies": "Single points on those structures, each with a search for lower electronic states, in x2c-TZVPPall (quadruple zeta from K on) with added diffuse functions, and with no counterpoise correction. Open shells are unrestricted, and so is a singlet where that lowers it. Each species has the spin that is lowest in ωB97M-V, which is the main method. ωB97M(2) is a double hybrid.", "CCSD(T)": "On restricted Hartree–Fock orbitals, in x2c-TZVPPall, plus MP2's change on going to x2c-QZVPPall with added diffuse functions. Hf to Hg instead have cc-pwCVTZ-PP and cc-pwCVQZ-PP, with core potentials. The valence is correlated, with any shells just under it, and the rest is frozen. It isn't extrapolated to a complete basis.", "thermal_terms": "An ideal gas at 1 bar, of rigid rotors with PBE0-D3(BJ)'s unscaled harmonic vibrations. The entropy of modes under about 100 cm⁻¹ is damped by Grimme's formula. Only one conformer counts, so entropies and free energies of floppy molecules are rough. All the methods share these terms, and the spin–orbit shift.", "charges_and_bond_orders": "Intrinsic charges and spin populations come from the DFT code's own form of intrinsic atomic orbitals, and bond orders are Wiberg–Mayer indices in similar orbitals.", "spin_orbit_coupling": "Only degenerate radicals' first-order lowering is counted, from their PBE0 orbitals, or for a free atom from the DFT code's built-in PBE atom."}, "check_against_measurements": "This reaction counts as unchecked, as the check had too few cases like it. On 36 measured main-group bond enthalpies (nearly all to H, halogens or alkyls, and none of them to Ga or In), ωB97M-V is off by a mean of 10 kJ/mol (3.1%), and passes the marks that were set beforehand.", "check_of_the_search": "Of 139 random reactions that were searched again, with 2.5 times the effort and other random starts, 0 of 263 species and 2 of 32 saddles came out over 4 kJ/mol lower. The largest fall in a barrier was 41 kJ/mol (13%). The reaction enthalpies moved by a mean of 0.1 kJ/mol (0.04%). That leaves out 1 whose repeat hadn't ended.", "products_less_reactants": {"enthalpy_at_298_K_kJ_per_mol": {"ωB97M-V": 443.5, "PBE0-D3(BJ)": 433.2, "r²SCAN-D4": 438.8, "ωB97M(2)": 451.2, "CCSD(T)": 444.1}, "agreement": "The 5 values agree on its sign. They span 18 kJ/mol, or 4% of ωB97M-V's.", "its_parts_kJ_per_mol": {"ωB97M-V electronic energy": 455.2, "spin–orbit shift": -0.8, "PBE0-D3(BJ) zero-point energy": -17.1, "heating to 298 K": 6.2}, "PBE0-D3(BJ)_entropy_at_298_K_J_per_mol_K": 151, "ωB97M-V_Gibbs_energy_at_1_bar_kJ_per_mol": {"298 K": 398, "500 K": 368, "700 K": 338}, "D3(BJ)_dispersion's_part_of_PBE0's_value_kJ_per_mol": 2.9}, "the_broken_bond_in_PBE0-D3(BJ)": {"ligand": "OH", "distances_Å": {"Ge–O": 1.797}, "bond_order": 0.92, "relaxed_force_constant_N_per_m": 340, "ligand's_intrinsic_charge_e": -0.44, "ligand's_Bader_charge_e": -0.65, "electronic_energy_to_part_the_unrelaxed_fragments_kJ_per_mol": 445, "their_relaxation_afterwards_kJ_per_mol": {"the rest": 0, "the ligand": 0}}, "ceilings_on_the_rate": {"method": "A rough ceiling, as no path was searched: the equilibrium constant, times the rate at which the two products would rejoin if every collision of hard spheres 5 Å across did so, and at most kT/h. A barrier to rejoining, a change of spin or the need to line up makes the real rate lower, perhaps by powers of ten. It's the forward rate alone, in the high-pressure limit, so a small molecule at a reactor's pressure can be far slower, and a surface far faster. The rates aren't checked against measurements, and an error of 10 kJ/mol changes one 8-fold at 300 °C. The methods share their entropies, whose error can be tenfold too, and isn't in the spread.", "200 °C": {"log10_of_the_rate_per_s": {"ωB97M-V": -31.1, "PBE0-D3(BJ)": -29.9, "r²SCAN-D4": -30.5, "ωB97M(2)": -31.9, "CCSD(T)": -31.1}, "spread_across_methods_in_powers_of_ten": 2.0, "in_ωB97M-V": {"set_by": "the products' parting", "ΔH_kJ_per_mol": 444, "log10_of_the_prefactor_of_exp(−ΔH/RT)_per_s": 17.9}}, "300 °C": {"log10_of_the_rate_per_s": {"ωB97M-V": -22.6, "PBE0-D3(BJ)": -21.6, "r²SCAN-D4": -22.1, "ωB97M(2)": -23.3, "CCSD(T)": -22.6}, "spread_across_methods_in_powers_of_ten": 1.6, "in_ωB97M-V": {"set_by": "the products' parting", "ΔH_kJ_per_mol": 443, "log10_of_the_prefactor_of_exp(−ΔH/RT)_per_s": 17.8}}, "400 °C": {"log10_of_the_rate_per_s": {"ωB97M-V": -16.6, "PBE0-D3(BJ)": -15.8, "r²SCAN-D4": -16.2, "ωB97M(2)": -17.2, "CCSD(T)": -16.6}, "spread_across_methods_in_powers_of_ten": 1.4, "in_ωB97M-V": {"set_by": "the products' parting", "ΔH_kJ_per_mol": 442, "log10_of_the_prefactor_of_exp(−ΔH/RT)_per_s": 17.7}}}, "species": [{"species": "Ge(OH)2", "name": "dihydroxogermanium", "formula": "H2GeO2", "spin": "singlet", "spins_tried": ["singlet", "triplet"], "starts_relaxed": {"by the learned potential": 38, "by DFT, until clearly higher": 7}, "in_PBE0-D3(BJ)": {"bonds_to_the_centre": [{"ligand": "OH", "count": 1, "distances_Å": {"Ge–O": 1.772}, "bond_order": 0.97, "relaxed_force_constant_N_per_m": 378, "ligand's_intrinsic_charge_e": -0.42}, {"ligand": "OH", "count": 1, "distances_Å": {"Ge–O": 1.797}, "bond_order": 0.92, "relaxed_force_constant_N_per_m": 340, "ligand's_intrinsic_charge_e": -0.44}], "angles_degrees": {"O–Ge–O": [95]}, "centre's_charge_e": {"intrinsic": 0.86, "Bader": 1.28}, "dipole_moment_D": 1.93, "highest_filled_level_eV": -7.77, "orbital_gap_eV": 6.12, "zero_point_energy_kJ_per_mol": 71.6, "entropy_at_298_K_J_per_mol_K": 284, "strongest_harmonic_infrared_bands_[cm⁻¹,km/mol]": [[420, 145], [653, 132], [700, 97], [825, 92], [861, 90]], "atoms_Å": "Ge 0.000 0.000 0.000; O 1.608 -0.391 -0.633; H 1.904 0.240 -1.298; O -0.219 1.467 -1.014; H -1.052 1.922 -0.879"}}, {"species": "Ge(OH)", "name": "hydroxogermanium", "formula": "HGeO", "spin": "doublet", "⟨S²⟩_in_ωB97M-V": 0.753, "spins_tried": ["doublet", "quartet"], "starts_relaxed": {"by the learned potential": 18, "by DFT, until clearly higher": 6}, "in_PBE0-D3(BJ)": {"bonds_to_the_centre": [{"ligand": "OH", "count": 1, "distances_Å": {"Ge–O": 1.783}, "bond_order": 1.06, "relaxed_force_constant_N_per_m": 363, "ligand's_intrinsic_charge_e": -0.39}], "centre's_charge_e": {"intrinsic": 0.39, "Bader": 0.63}, "centre's_intrinsic_spin_population": 0.98, "dipole_moment_D": 1.25, "highest_filled_level_eV": -4.77, "orbital_gap_eV": 2.38, "zero_point_energy_kJ_per_mol": 32.0, "entropy_at_298_K_J_per_mol_K": 252, "strongest_harmonic_infrared_bands_[cm⁻¹,km/mol]": [[682, 138], [792, 64], [3876, 104]], "atoms_Å": "Ge 0.000 0.000 0.000; O 0.504 -0.034 1.710; H 0.680 -0.909 2.063"}}, {"species": "OH", "name": "hydroxyl radical", "formula": "HO", "smiles": "[OH]", "spin": "doublet", "⟨S²⟩_in_ωB97M-V": 0.753}], "run_times": ["search over shapes, conformers and spins, with the learned potential OrbMol-v2, 3 runs (2 to 5 atoms): 13 to 31 s each on 4 vCPUs (AMD EPYC, Intel Xeon).", "PBE0-D3(BJ) relaxations and vibrations, in the DFT code, 3 runs (2 to 5 atoms): 5 to 146 s each on 4 vCPUs (AMD EPYC).", "single points in four functionals, with PBE0's charges and bond orders, in the DFT code, 3 runs (2 to 5 atoms): 8 to 45 s each on 4 vCPUs (AMD EPYC).", "CCSD(T) in a triple-zeta basis, and MP2 in a quadruple-zeta one, in the DFT code (5 atoms): 10 s on 8 vCPUs (AMD EPYC).", "CCSD(T) in a triple-zeta basis, and MP2 in a quadruple-zeta one, in the DFT code, 2 runs (2 to 3 atoms): 3 to 29 s each on 4 vCPUs (AMD EPYC).", "PBE0-D3(BJ) single points of the two unrelaxed fragments, in the DFT code (3 atoms): 6 s on 4 vCPUs (AMD EPYC)."]}